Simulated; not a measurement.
{"material": "amorphous SiO₂/largely crystalline HfO₂ with an oxide layer of 50% Ce and 50% Po", "family": "dipole layers between amorphous silica and largely crystalline hafnia", "design": {"dopant": "Ce", "codopant": "Po", "share": 50}, "added_cations_1e14_per_cm2": {"Ce": 3.63, "Po": 3.63}, "method": "Learned potentials made this structure. NEP89 quenched the two films, and PET-MAD relaxed them, and then, with every mass set to 25 u, melted the middle of the stack at 5000 K, held it at 3200 K for 4.5 ps, cooled it to 1400 K in 9 ps and then to 100 K, and relaxed it. r²SCAN at 500 eV (PAW, Γ point, dipole correction) then relaxed it for up to 12 steps, towards 0.12 eV/Å. Atoms tagged 0 stayed where the potentials put them, and those tagged 2 moved as one body. The undoped stacks' and crystalline oxides' values were calculated beforehand in the DFT code, with the same PAW files. A threshold shift is the vacuum step of a blank, which is the same stack with a layer of HfO₂, less this stack's.", "check_against_measurements": "This method missed its check: for six elements, differences between mean shifts were 0.32 V off, where 0.25 was allowed and predicting no change gives 0.44. That supports a large change's direction, and not its size. The other quantities are unchecked. No measured shift was compared for Ce. No measured shift was compared for Po.", "limits": "There is no silicon channel, gate metal or fixed charge, and the layer was put at the interface by hand. The potentials have no explicit long-range electrostatics. PET-MAD's energies favour large dipoles more than r²SCAN's do, so it probably exaggerates differences between layers. The slab's free faces can set its gap. The melt's height is fixed by an assumed volume for each oxide, which the added thickness mostly repeats.", "note": "This is one small glass. Its step scatters from glass to glass by 0.6 to 1.2 V, depending on the layer, so only the mean of many is a prediction. A state's shares are as the DFT code divides it among the atoms, and another division would give other shares.", "zero_of_the_shifts": "The blank only adds HfO₂ to HfO₂, which should shift nothing, yet its vacuum step lies 0.26 ± 0.05 V from that of the stack with no layer, for an unknown cause. So the zero of these shifts is unsure by about that much, and those from the blank were mostly more negative than the measured ones.", "threshold_shift_of_all_cells_V": {"mean": -0.741, "standard_error": 0.06, "cells": 122, "mean_from_the_stack_with_no_layer": -0.474}, "r2SCAN": {"vacuum_step_hafnia_less_silica_eV": -0.035, "slab_gap_eV": 1.288, "highest_filled_state_shares": {"Si": 0.0, "O": 0.95, "Hf": 0.05, "Po": 0.0, "Ce": 0.0}, "lowest_empty_state_shares": {"Si": 0.0, "O": 0.04, "Hf": 0.0, "Po": 0.0, "Ce": 0.96}, "threshold_shift_V": -1.492, "largest_force_left_eV_per_angstrom": 0.561, "dopants": {"Ce": {"effective_coordination_number": 5.57, "oxygen_bond_angstrom": 2.266, "share_of_its_oxygens_on_Si": 0.32, "share_of_its_oxygens_on_Hf": 0.63}, "Po": {"effective_coordination_number": 3.74, "oxygen_bond_angstrom": 2.083, "share_of_its_oxygens_on_Si": 0.6, "share_of_its_oxygens_on_Hf": 0.13}}, "Si_O_Si_bridges": 40, "oxygens_on_one_Si": 16, "O_O_bonds": 0}, "structure_from_the_learned_potentials": {"cell_angstrom": [10.5, 10.5, 30.0], "elements": "Si Si O O Si O Si O Si Si O O O O O O Si O O Si O O Si O O O O O Si O O O O Si O O Si Si O O Si O Si Si O O Si Si O O O O O O Si O O O O O O O Si O O Si O Si Si O O Si O O O Hf Hf O Hf Hf O Hf Hf O O O O O O Hf O O O O O O O O O Hf Hf O O O Hf Hf O O O Hf O O O O Hf O Hf O O Hf Hf O Hf Hf Hf Hf O O O O O Hf O Hf O O O O O Hf O O O Hf O O Po O O Po O O Po O O O O Ce Ce O O O O O Ce Po O Ce", "tags": "101011110001111000100001101100000001100111100011101010011100011000010001112212221112122122111221222121121112122221211122121121211122221121211122111111111111111111111111", "positions_angstrom": [[0.955, 7.691, 16.019], [3.743, 7.962, 6.398], [2.736, 2.421, 15.038], [6.683, 7.696, 8.293], [9.838, 0.135, 11.682], [1.224, 7.734, 9.782], [3.557, 6.383, 14.617], [2.688, 5.591, 9.409], [7.82, 4.75, 7.451], [2.595, 2.684, 7.727], [5.491, 1.182, 6.564], [2.826, 0.774, 13.014], [0.608, 0.469, 15.586], [8.926, 3.516, 18.466], [6.269, 9.658, 10.387], [7.615, 5.301, 8.969], [2.109, 6.927, 8.707], [10.08, 1.79, 8.564], [6.166, 6.813, 10.719], [6.416, 6.373, 9.177], [4.412, 10.348, 8.526], [3.906, 3.559, 8.047], [4.159, 0.345, 6.99], [5.992, 4.628, 12.831], [4.815, 7.437, 14.525], [9.396, 4.462, 7.288], [3.946, 9.061, 11.858], [4.469, 0.994, 10.925], [6.806, 7.455, 6.681], [1.114, 6.364, 7.575], [6.284, 1.548, 9.061], [2.072, 2.208, 9.164], [2.573, 7.153, 5.546], [4.028, 4.717, 9.168], [5.128, 5.672, 8.515], [3.872, 3.071, 12.793], [0.097, 8.846, 9.448], [6.64, 1.864, 7.495], [7.368, 5.939, 6.426], [6.754, 9.24, 16.949], [2.576, 2.361, 13.465], [0.027, 6.473, 16.651], [10.02, 10.056, 14.795], [9.496, 8.738, 6.753], [3.752, 9.564, 6.098], [1.523, 3.654, 7.054], [4.149, 0.169, 12.316], [0.822, 1.21, 9.454], [4.478, 4.369, 10.703], [0.493, 5.216, 5.358], [8.362, 0.824, 11.556], [6.892, 3.44, 7.218], [0.424, 1.148, 11.016], [9.544, 8.254, 8.314], [1.056, 6.641, 5.983], [9.779, 9.272, 10.784], [0.985, 10.154, 8.991], [8.189, 5.023, 14.255], [3.296, 7.754, 7.962], [2.926, 1.389, 6.837], [8.011, 1.134, 7.098], [9.314, 3.696, 11.976], [4.422, 4.503, 12.334], [10.473, 7.84, 5.801], [5.292, 7.533, 6.065], [9.605, 1.288, 7.07], [10.063, 10.273, 6.688], [5.362, 0.341, 9.738], [0.107, 3.94, 6.35], [7.954, 8.522, 6.211], [10.096, 2.412, 5.961], [6.879, 4.104, 14.141], [3.344, 5.719, 20.905], [5.939, 2.337, 20.93], [1.993, 4.005, 22.825], [8.712, 0.504, 24.207], [7.233, 2.228, 19.19], [4.711, 7.51, 22.632], [3.466, 0.506, 24.216], [6.127, 2.256, 23.106], [8.585, 7.806, 18.632], [1.899, 9.108, 19.187], [1.855, 2.126, 19.322], [9.963, 4.008, 22.621], [0.634, 2.15, 20.971], [9.962, 0.507, 22.625], [4.762, 2.26, 24.583], [5.91, 9.274, 20.968], [4.712, 0.51, 22.629], [0.879, 5.756, 23.107], [9.826, 3.103, 15.27], [8.799, 5.672, 19.988], [8.579, 9.222, 20.738], [9.961, 7.508, 22.622], [1.992, 7.508, 22.826], [0.705, 7.381, 19.159], [10.01, 2.259, 24.581], [7.57, 9.257, 24.63], [7.569, 5.752, 24.636], [7.193, 9.316, 19.205], [6.127, 9.256, 23.109], [6.604, 6.217, 16.869], [5.791, 7.826, 18.931], [2.319, 2.257, 24.642], [9.721, 7.478, 20.482], [9.736, 0.443, 20.529], [3.092, 0.406, 18.754], [2.32, 9.257, 24.641], [0.634, 9.237, 20.935], [3.464, 7.506, 24.218], [7.241, 0.506, 22.815], [4.712, 4.014, 22.631], [1.992, 0.506, 22.828], [7.27, 2.552, 13.591], [0.879, 2.256, 23.11], [3.378, 9.269, 20.651], [4.829, 4.017, 17.039], [5.842, 5.784, 20.981], [10.011, 9.253, 24.581], [8.716, 7.503, 24.208], [9.818, 3.967, 20.427], [7.568, 2.254, 24.63], [4.514, 0.499, 20.449], [4.576, 7.49, 20.522], [0.878, 9.256, 23.11], [2.026, 5.765, 19.461], [7.242, 4.006, 22.816], [0.957, 4.012, 19.23], [4.494, 10.113, 15.818], [3.199, 7.414, 18.948], [7.238, 7.504, 22.823], [3.464, 4.006, 24.217], [10.01, 5.754, 24.578], [8.715, 4.004, 24.206], [0.596, 5.745, 21.049], [7.413, 1.918, 17.041], [4.761, 5.757, 24.593], [8.641, 0.181, 15.386], [2.318, 5.757, 24.637], [4.738, 4.12, 20.437], [10.369, 8.51, 15.084], [5.956, 0.533, 19.044], [4.763, 9.259, 24.587], [6.124, 5.754, 23.114], [10.153, 10.289, 13.193], [1.687, 8.764, 17.045], [5.288, 7.816, 16.81], [8.503, 0.49, 18.848], [0.587, 0.43, 19.019], [7.623, 2.696, 11.594], [2.092, 7.065, 14.959], [5.542, 0.014, 13.155], [10.221, 4.342, 13.786], [8.619, 2.274, 20.708], [1.195, 3.03, 12.982], [1.405, 2.224, 17.345], [4.582, 2.073, 16.876], [6.3, 0.764, 15.768], [2.77, 0.76, 16.379], [3.526, 4.427, 18.666], [6.024, 3.854, 18.747], [6.074, 3.781, 15.451], [3.842, 5.385, 15.873], [3.469, 2.323, 20.507], [9.741, 1.74, 16.932], [5.906, 8.475, 12.069], [3.548, 5.648, 13.107], [8.626, 5.909, 17.685]]}, "structure_after_r2SCAN": {"cell_angstrom": [10.5, 10.5, 30.0], "elements": "Si Si O O Si O Si O Si Si O O O O O O Si O O Si O O Si O O O O O Si O O O O Si O O Si Si O O Si O Si Si O O Si Si O O O O O O Si O O O O O O O Si O O Si O Si Si O O Si O O O Hf Hf O Hf Hf O Hf Hf O O O O O O Hf O O O O O O O O O Hf Hf O O O Hf Hf O O O Hf O O O O Hf O Hf O O Hf Hf O Hf Hf Hf Hf O O O O O Hf O Hf O O O O O Hf O O O Hf O O Po O O Po O O Po O O O O Ce Ce O O O O O Ce Po O Ce", "tags": "101011110001111000100001101100000001100111100011101010011100011000010001112212221112122122111221222121121112122221211122121121211122221121211122111111111111111111111111", "positions_angstrom": [[1.198, 7.458, 15.627], [3.743, 7.962, 6.398], [3.128, 2.791, 15.143], [6.683, 7.696, 8.293], [9.825, 0.115, 11.565], [1.23, 7.744, 9.776], [3.793, 6.356, 14.231], [2.703, 5.6, 9.436], [7.82, 4.75, 7.451], [2.595, 2.684, 7.727], [5.491, 1.182, 6.564], [3.1, 0.902, 13.315], [0.795, 0.222, 15.223], [8.972, 3.28, 18.086], [6.24, 9.636, 10.386], [7.615, 5.301, 8.969], [2.109, 6.927, 8.707], [10.08, 1.79, 8.564], [6.128, 6.777, 10.719], [6.416, 6.373, 9.177], [4.412, 10.348, 8.526], [3.906, 3.559, 8.047], [4.159, 0.345, 6.99], [6.258, 4.689, 12.67], [5.11, 7.328, 14.004], [9.396, 4.462, 7.288], [3.941, 9.117, 11.962], [4.47, 0.981, 10.955], [6.806, 7.455, 6.681], [1.114, 6.364, 7.575], [6.284, 1.548, 9.061], [2.072, 2.208, 9.164], [2.573, 7.153, 5.546], [4.028, 4.717, 9.168], [5.128, 5.672, 8.515], [4.283, 3.031, 12.804], [0.117, 8.852, 9.401], [6.64, 1.864, 7.495], [7.368, 5.939, 6.426], [6.946, 8.943, 16.614], [2.933, 2.569, 13.583], [0.476, 6.064, 16.131], [10.16, 9.785, 14.566], [9.496, 8.738, 6.753], [3.752, 9.564, 6.098], [1.523, 3.654, 7.054], [4.264, 0.201, 12.386], [0.842, 1.198, 9.434], [4.622, 4.234, 10.59], [0.493, 5.216, 5.358], [8.417, 0.909, 11.456], [6.892, 3.44, 7.218], [0.473, 1.119, 10.994], [9.544, 8.254, 8.314], [1.056, 6.641, 5.983], [9.703, 9.295, 10.636], [1.017, 10.151, 8.941], [8.412, 4.991, 14.225], [3.296, 7.754, 7.962], [2.926, 1.389, 6.837], [8.011, 1.134, 7.098], [9.641, 3.728, 11.93], [4.7, 4.45, 12.192], [10.473, 7.84, 5.801], [5.292, 7.533, 6.065], [9.605, 1.288, 7.07], [10.063, 10.273, 6.688], [5.368, 0.332, 9.754], [0.107, 3.94, 6.35], [7.954, 8.522, 6.211], [10.096, 2.412, 5.961], [7.078, 4.107, 14.029], [3.49, 5.385, 20.378], [6.1, 2.055, 20.477], [2.174, 3.707, 22.376], [8.893, 0.206, 23.758], [7.329, 1.982, 18.736], [4.892, 7.211, 22.182], [3.647, 0.208, 23.767], [6.308, 1.957, 22.657], [8.78, 7.543, 18.208], [2.069, 8.83, 18.794], [2.04, 1.929, 18.916], [10.144, 3.71, 22.172], [0.793, 1.9, 20.526], [10.143, 0.209, 22.176], [4.943, 1.961, 24.134], [6.079, 8.977, 20.513], [4.892, 0.212, 22.18], [1.06, 5.458, 22.658], [10.07, 3.045, 15.114], [8.961, 5.422, 19.564], [8.762, 8.955, 20.324], [10.141, 7.209, 22.173], [2.173, 7.21, 22.378], [0.85, 7.095, 18.678], [10.191, 1.96, 24.132], [7.751, 8.959, 24.182], [7.75, 5.454, 24.187], [7.383, 9.042, 18.816], [6.307, 8.958, 22.66], [7.058, 6.18, 16.36], [5.986, 7.484, 18.519], [2.5, 1.958, 24.193], [9.904, 7.212, 20.057], [9.896, 0.194, 20.101], [3.25, 0.128, 18.354], [2.501, 8.958, 24.192], [0.809, 8.942, 20.475], [3.645, 7.208, 23.769], [7.422, 0.208, 22.366], [4.893, 3.715, 22.182], [2.172, 0.208, 22.379], [7.493, 2.601, 13.395], [1.06, 1.958, 22.661], [3.551, 8.942, 20.212], [4.606, 3.563, 16.486], [5.987, 5.452, 20.506], [10.192, 8.954, 24.132], [8.896, 7.204, 23.759], [9.919, 3.694, 20.028], [7.749, 1.955, 24.181], [4.681, 0.183, 20.022], [4.732, 7.139, 20.092], [1.059, 8.957, 22.661], [2.121, 5.457, 18.974], [7.423, 3.708, 22.367], [0.964, 3.735, 18.728], [4.558, 9.587, 15.631], [3.371, 7.094, 18.475], [7.419, 7.206, 22.374], [3.645, 3.708, 23.768], [10.191, 5.455, 24.129], [8.896, 3.705, 23.757], [0.774, 5.464, 20.585], [7.622, 1.733, 16.612], [4.942, 5.459, 24.144], [8.802, -0.118, 15.185], [2.499, 5.458, 24.188], [4.857, 3.781, 19.989], [10.493, 8.231, 14.812], [6.109, 0.233, 18.592], [4.944, 8.96, 24.138], [6.305, 5.456, 22.665], [10.17, 10.048, 12.982], [1.88, 8.547, 16.654], [5.521, 7.529, 16.49], [8.644, 0.23, 18.421], [0.741, 0.195, 18.586], [7.932, 2.842, 11.471], [2.351, 7.077, 14.482], [5.691, 0.018, 13.156], [10.492, 4.409, 13.788], [8.756, 1.988, 20.268], [1.569, 3.188, 13.028], [1.612, 1.886, 16.931], [4.868, 1.55, 16.42], [6.474, 0.374, 15.539], [2.94, 0.363, 16.024], [3.448, 3.912, 18.205], [5.952, 3.467, 18.224], [6.17, 3.771, 15.263], [4.089, 5.448, 15.554], [3.624, 2.0, 20.132], [9.902, 1.5, 16.649], [5.899, 8.397, 12.089], [3.701, 5.556, 12.795], [8.862, 5.651, 17.252]]}, "run_times": ["melt and quench of 2 cells with the learned potential PET-MAD, 64 runs (168 atoms): 2,161 to 6,933 s each on 4 vCPUs (AMD EPYC, Intel Xeon).", "r²SCAN relaxation, 127 runs (168 atoms): 713 to 6,654 s each on 16 vCPUs (AMD EPYC, Intel Xeon).", "HSE06 single point, 4 runs (168 atoms): 959 to 1,657 s each on 16 vCPUs (AMD EPYC, Intel Xeon).", "r²SCAN relaxation, with no result as it passed its time limit: 21,604 s on 16 vCPUs (Intel Xeon)."]}